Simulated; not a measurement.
{"material": "amorphous SiO₂/largely crystalline HfO₂ with an oxide layer of 75% Gd and 25% Zr", "family": "dipole layers between amorphous silica and largely crystalline hafnia", "design": {"dopant": "Zr", "codopant": "Gd", "share": 75}, "added_cations_1e14_per_cm2": {"Gd": 5.44, "Zr": 1.81}, "method": "Learned potentials made this structure. NEP89 quenched the two films, and PET-MAD relaxed them, and then, with every mass set to 25 u, melted the middle of the stack at 5000 K, held it at 3200 K for 4.5 ps, cooled it to 1400 K in 9 ps and then to 100 K, and relaxed it. r²SCAN in VASP at 420 eV (PAW, Γ point, dipole correction) then relaxed it for up to 12 steps, towards 0.12 eV/Å. Atoms tagged 0 stayed where the potentials put them, and those tagged 2 moved as one body. A threshold shift is the vacuum step of a blank, which is the same stack with a layer of HfO₂, less this stack's. The learned potential is poor for open 4f shells, so it melted Y in place of Gd, and only the DFT relaxation tells the two apart. There Gd is trivalent, with its 4f electrons held in the core, so their levels are left out of the gap. Our DFT code has no PAW file of Eu, Gd or Yb with 4f in the core, so VASP calculated these cells. The undoped ones are our DFT code's.", "check_against_measurements": "This method missed its check: for six elements, differences between mean shifts were 0.32 V off, where 0.25 was allowed and predicting no change gives 0.44. That supports a large change's direction, and not its size. The other quantities are unchecked. Measured with Gd alone, in other stacks: about −0.35 V from a cap of unknown dose, though +0.11 V without the gate's silicon overlayer (Caraveo-Frescas et al., Applied Physics Letters, 2012). No measured shift was compared for Zr.", "limits": "There is no silicon channel, gate metal or fixed charge, and the layer was put at the interface by hand. The potentials have no explicit long-range electrostatics. PET-MAD's energies favour large dipoles more than r²SCAN's do, so it probably exaggerates differences between layers. The slab's free faces can set its gap. The melt's height is fixed by an assumed volume for each oxide, which the added thickness mostly repeats.", "note": "This is one small glass. Its step scatters from glass to glass by 0.6 to 1.2 V, depending on the layer, so only the mean of many is a prediction. A state's shares are of its weight inside VASP's PAW spheres, and another division would give other shares.", "zero_of_the_shifts": "The blank only adds HfO₂ to HfO₂, which should shift nothing, yet its vacuum step lies 0.26 ± 0.05 V from that of the stack with no layer, for an unknown cause. So the zero of these shifts is unsure by about that much, and those from the blank were mostly more negative than the measured ones. This layer's mean shift is negative from the blank and positive from the stack with no layer, so the calculation doesn't show which way it moves a threshold.", "threshold_shift_of_all_cells_V": {"mean": -0.244, "standard_error": 0.07, "cells": 128, "mean_from_the_stack_with_no_layer": 0.021}, "r2SCAN": {"vacuum_step_hafnia_less_silica_eV": -1.464, "slab_gap_eV": 4.05, "highest_filled_state_shares": {"Si": 0.0, "O": 0.92, "Hf": 0.05, "Gd": 0.03, "Zr": 0.0}, "lowest_empty_state_shares": {"Si": 0.0, "O": 0.13, "Hf": 0.86, "Gd": 0.0, "Zr": 0.0}, "threshold_shift_V": 0.071, "largest_force_left_eV_per_angstrom": 0.205, "dopants": {"Gd": {"effective_coordination_number": 5.2, "oxygen_bond_angstrom": 2.271, "share_of_its_oxygens_on_Si": 0.2, "share_of_its_oxygens_on_Hf": 0.72}, "Zr": {"effective_coordination_number": 3.61, "oxygen_bond_angstrom": 1.973, "share_of_its_oxygens_on_Si": 0.62, "share_of_its_oxygens_on_Hf": 0.12}}, "Si_O_Si_bridges": 42, "oxygens_on_one_Si": 12, "O_O_bonds": 0}, "structure_from_the_learned_potentials": {"cell_angstrom": [10.5, 10.5, 29.0], "elements": "Si O O O O O O O O O Si Si O Si O O O O O Si O O Si Si Si O O Si O O O O O Si Si Si Si O O O Si O Si O O Si O Si O O O O O O O Si Si O O Si O Si Si O O Si O O O O O Si Hf Hf O Hf Hf O O O Hf O Hf O O O O O O O O O O O Hf Hf O O O O O O O O O O O Hf O O O Hf O Hf Hf O Hf O O Hf O Hf Hf O O Hf O O Hf O O Hf Hf O Hf O O O Hf O Hf O O Hf Gd Zr O O O O O O Gd O O O O Gd O Gd O Gd O Zr Gd", "tags": "010010000000111110100001100110100011110101010110101010110010011000011110111212122212222222211122112221121221121212111212122211122111212111121221111111111111111111111", "positions_angstrom": [[1.001, 0.464, 6.13], [1.217, 9.305, 9.734], [0.733, 9.462, 5.503], [10.414, 1.648, 5.788], [2.813, 8.1, 11.48], [9.079, 9.995, 8.467], [3.467, 5.588, 7.342], [7.79, 6.24, 5.142], [2.524, 7.428, 5.517], [0.857, 7.606, 7.455], [3.625, 1.691, 6.594], [9.263, 5.832, 5.725], [7.023, 0.799, 15.052], [5.049, 8.728, 16.728], [6.77, 4.003, 11.588], [7.891, 3.045, 14.488], [7.629, 6.585, 11.375], [1.061, 4.887, 7.692], [2.087, 0.178, 11.74], [0.24, 6.236, 8.085], [2.949, 3.075, 7.08], [9.174, 3.035, 7.822], [0.988, 7.881, 5.852], [7.938, 5.038, 11.057], [2.581, 4.091, 11.084], [4.939, 6.402, 5.194], [7.831, 2.153, 5.764], [0.973, 1.349, 11.532], [0.052, 6.353, 9.655], [4.55, 7.909, 7.274], [5.273, 1.8, 10.292], [6.599, 3.22, 7.822], [0.977, 0.293, 7.736], [2.572, 4.368, 7.955], [6.573, 2.112, 14.163], [0.157, 10.361, 9.046], [0.142, 5.987, 11.22], [7.339, 9.013, 10.343], [10.41, 6.859, 5.132], [5.515, 7.741, 12.097], [3.802, 6.824, 6.309], [7.809, 2.309, 10.04], [9.294, 2.764, 6.198], [7.973, 4.843, 9.448], [5.089, 1.95, 5.926], [6.529, 7.688, 10.874], [2.796, 4.037, 9.486], [7.906, 3.385, 8.799], [1.829, 2.731, 11.508], [3.947, 0.714, 7.827], [6.354, 8.224, 15.93], [9.305, 6.053, 7.349], [0.115, 1.072, 10.152], [6.349, 5.993, 7.304], [1.606, 5.338, 11.525], [6.573, 2.416, 11.109], [7.565, 9.588, 8.798], [6.233, 4.165, 5.367], [10.496, 7.273, 12.109], [6.339, 5.727, 5.697], [6.504, 0.295, 8.572], [4.927, 0.574, 9.168], [2.555, 9.477, 10.712], [2.498, 0.951, 5.682], [7.126, 8.416, 7.779], [6.422, 2.822, 6.235], [9.533, 4.225, 5.472], [9.469, 4.862, 11.601], [5.686, 7.121, 9.59], [3.951, 4.613, 11.726], [4.003, 9.993, 10.007], [5.906, 7.376, 8.009], [1.55, 3.576, 19.722], [8.697, 2.394, 19.695], [6.86, 9.481, 20.27], [8.676, 7.127, 23.439], [3.654, 5.845, 18.579], [1.672, 8.381, 21.855], [9.971, 7.253, 19.889], [1.676, 0.406, 22.049], [3.425, 9.793, 22.338], [5.175, 8.381, 21.857], [8.374, 4.235, 16.118], [10.428, 5.977, 23.863], [3.425, 3.17, 23.81], [8.675, 5.654, 22.053], [10.425, 8.417, 23.811], [5.173, 3.13, 21.853], [6.921, 3.169, 23.809], [6.924, 8.419, 23.814], [3.426, 0.73, 23.863], [1.291, 3.686, 17.793], [3.538, 7.271, 20.049], [7.363, 7.22, 19.024], [3.425, 4.542, 22.338], [10.425, 9.792, 22.341], [0.343, 1.857, 19.668], [4.948, 4.406, 18.178], [10.426, 3.168, 23.808], [6.924, 0.73, 23.868], [1.676, 3.132, 21.853], [1.528, 8.934, 18.291], [8.729, 0.456, 18.906], [3.426, 5.979, 23.866], [2.943, 5.657, 16.735], [8.674, 8.381, 21.857], [5.177, 0.405, 22.049], [0.973, 2.569, 16.254], [5.072, 1.897, 17.537], [5.174, 5.656, 22.05], [3.414, 9.852, 20.151], [6.925, 9.792, 22.343], [2.657, 2.828, 15.374], [1.677, 7.126, 23.437], [4.942, 2.865, 19.403], [10.147, 4.318, 20.201], [7.583, 7.028, 16.9], [8.674, 0.405, 22.054], [6.608, 5.235, 16.328], [5.176, 1.877, 23.437], [9.062, 5.529, 17.751], [8.675, 1.877, 23.438], [5.174, 7.127, 23.439], [6.923, 5.98, 23.863], [0.678, 7.644, 15.593], [5.023, 8.686, 19.685], [5.58, 9.754, 17.938], [10.426, 0.729, 23.864], [1.676, 1.878, 23.437], [0.158, 9.674, 20.252], [3.019, 1.996, 19.496], [1.744, 0.401, 19.257], [6.924, 4.542, 22.338], [8.919, 8.651, 17.477], [10.426, 4.542, 22.338], [6.72, 1.89, 19.618], [7.229, 4.414, 20.208], [1.776, 0.812, 17.218], [8.722, 8.986, 19.534], [1.678, 5.656, 22.047], [8.627, 5.723, 19.678], [3.421, 8.42, 23.809], [8.674, 3.131, 21.855], [1.446, 7.766, 19.881], [4.47, 4.643, 15.59], [9.069, 0.884, 14.129], [6.769, 1.641, 12.566], [9.382, 9.528, 14.446], [10.398, 1.382, 12.75], [3.419, 4.402, 20.203], [8.694, 6.254, 15.382], [10.021, 1.177, 15.792], [0.771, 5.836, 16.826], [5.152, 2.642, 14.606], [4.704, 7.527, 17.838], [3.949, 9.474, 15.868], [1.59, 5.933, 18.978], [7.045, 0.911, 17.528], [8.4, 2.894, 17.7], [0.246, 9.513, 16.512], [3.991, 6.138, 14.148], [9.727, 7.491, 14.001], [10.365, 4.137, 15.61], [3.878, 6.587, 12.326], [3.891, 1.139, 15.959]]}, "structure_after_r2SCAN": {"cell_angstrom": [10.5, 10.5, 29.0], "elements": "Si O O O O O O O O O Si Si O Si O O O O O Si O O Si Si Si O O Si O O O O O Si Si Si Si O O O Si O Si O O Si O Si O O O O O O O Si Si O O Si O Si Si O O Si O O O O O Si Hf Hf O Hf Hf O O O Hf O Hf O O O O O O O O O O O Hf Hf O O O O O O O O O O O Hf O O O Hf O Hf Hf O Hf O O Hf O Hf Hf O O Hf O O Hf O O Hf Hf O Hf O O O Hf O Hf O O Hf Gd Zr O O O O O O Gd O O O O Gd O Gd O Gd O Zr Gd", "tags": "010010000000111110100001100110100011110101010110101010110010011000011110111212122212222222211122112221121221121212111212122211122111212111121221111111111111111111111", "positions_angstrom": [[1.001, 0.464, 6.13], [1.182, 9.32, 9.73], [0.733, 9.462, 5.503], [10.414, 1.648, 5.788], [2.81, 8.14, 11.427], [9.079, 9.995, 8.467], [3.467, 5.588, 7.342], [7.79, 6.24, 5.142], [2.524, 7.428, 5.517], [0.857, 7.606, 7.455], [3.625, 1.691, 6.594], [9.263, 5.832, 5.725], [6.682, 1.139, 15.008], [4.393, 9.067, 16.449], [6.72, 4.103, 11.5], [7.24, 3.504, 14.368], [7.66, 6.643, 11.365], [1.061, 4.887, 7.692], [1.969, 0.204, 11.733], [0.24, 6.236, 8.085], [2.949, 3.075, 7.08], [9.174, 3.035, 7.822], [0.988, 7.881, 5.852], [7.949, 5.084, 11.019], [2.596, 4.106, 11.089], [4.939, 6.402, 5.194], [7.831, 2.153, 5.764], [0.898, 1.414, 11.491], [0.066, 6.355, 9.659], [4.55, 7.909, 7.274], [5.222, 1.878, 10.217], [6.599, 3.22, 7.822], [0.977, 0.293, 7.736], [2.572, 4.368, 7.955], [6.123, 2.357, 14.084], [0.141, 10.378, 9.034], [0.163, 6.005, 11.234], [7.33, 9.036, 10.352], [10.41, 6.859, 5.132], [5.528, 7.764, 12.122], [3.802, 6.824, 6.309], [7.776, 2.336, 10.058], [9.294, 2.764, 6.198], [7.997, 4.86, 9.418], [5.089, 1.95, 5.926], [6.506, 7.713, 10.877], [2.827, 4.08, 9.49], [7.906, 3.385, 8.799], [1.819, 2.75, 11.465], [3.947, 0.714, 7.827], [5.771, 8.63, 15.748], [9.305, 6.053, 7.349], [0.09, 1.125, 10.087], [6.349, 5.993, 7.304], [1.622, 5.354, 11.526], [6.484, 2.524, 11.048], [7.565, 9.588, 8.798], [6.233, 4.165, 5.367], [10.518, 7.291, 12.118], [6.339, 5.727, 5.697], [6.504, 0.295, 8.572], [4.913, 0.594, 9.159], [2.51, 9.528, 10.71], [2.498, 0.951, 5.682], [7.126, 8.416, 7.779], [6.422, 2.822, 6.235], [9.533, 4.225, 5.472], [9.463, 4.888, 11.591], [5.683, 7.13, 9.594], [3.957, 4.616, 11.759], [3.968, 10.062, 10.035], [5.906, 7.376, 8.009], [0.931, 4.017, 19.448], [8.117, 2.796, 19.473], [6.204, 9.92, 19.946], [8.036, 7.597, 23.156], [3.034, 6.305, 18.364], [1.033, 8.852, 21.572], [9.344, 7.676, 19.678], [1.036, 0.877, 21.766], [2.785, 10.264, 22.055], [4.535, 8.852, 21.574], [7.854, 4.639, 15.931], [9.789, 6.448, 23.58], [2.785, 3.641, 23.527], [8.036, 6.125, 21.77], [9.786, 8.887, 23.528], [4.534, 3.601, 21.57], [6.282, 3.64, 23.526], [6.285, 8.89, 23.531], [2.787, 1.201, 23.58], [0.71, 4.061, 17.528], [2.889, 7.753, 19.806], [6.81, 7.656, 18.739], [2.786, 5.012, 22.055], [9.786, 10.262, 22.058], [-0.256, 2.294, 19.441], [4.379, 4.915, 18.018], [9.786, 3.639, 23.525], [6.285, 1.2, 23.585], [1.036, 3.602, 21.57], [0.944, 9.338, 18.056], [8.126, 0.876, 18.735], [2.786, 6.45, 23.583], [2.424, 6.016, 16.512], [8.035, 8.852, 21.574], [4.538, 0.876, 21.766], [0.426, 2.926, 15.99], [4.521, 2.486, 17.278], [4.534, 6.126, 21.767], [2.782, 10.333, 19.907], [6.285, 10.262, 22.06], [2.146, 3.129, 15.195], [1.037, 7.597, 23.154], [4.349, 3.336, 19.184], [9.532, 4.756, 19.94], [7.051, 7.435, 16.642], [8.035, 0.876, 21.771], [6.119, 5.626, 16.225], [4.536, 2.347, 23.154], [8.54, 5.962, 17.511], [8.035, 2.348, 23.155], [4.535, 7.597, 23.156], [6.284, 6.451, 23.58], [0.074, 8.014, 15.244], [4.352, 9.166, 19.411], [4.739, 10.269, 17.586], [9.786, 1.2, 23.581], [1.037, 2.349, 23.154], [-0.459, 10.104, 19.981], [2.416, 2.445, 19.247], [1.125, 0.843, 19.036], [6.284, 5.013, 22.055], [8.346, 9.094, 17.231], [9.787, 5.013, 22.055], [6.116, 2.366, 19.411], [6.567, 4.923, 19.964], [1.206, 1.212, 17.02], [8.106, 9.391, 19.278], [1.038, 6.127, 21.764], [8.02, 6.145, 19.41], [2.782, 8.891, 23.526], [8.035, 3.602, 21.572], [0.805, 8.182, 19.635], [4.032, 4.758, 15.628], [8.639, 1.196, 13.764], [6.631, 1.779, 12.53], [8.812, 9.85, 14.04], [10.248, 1.548, 12.626], [2.78, 4.857, 19.949], [8.149, 6.621, 15.136], [9.558, 1.5, 15.455], [0.232, 6.221, 16.506], [4.609, 2.715, 14.357], [4.114, 7.949, 17.645], [3.254, 9.681, 15.53], [0.973, 6.361, 18.716], [6.451, 1.298, 17.34], [7.869, 3.3, 17.506], [-0.29, 9.868, 16.222], [3.789, 6.319, 14.126], [9.129, 7.775, 13.606], [9.816, 4.481, 15.34], [3.828, 6.626, 12.296], [3.314, 1.369, 15.842]]}, "run_times": ["melt and quench of 2 cells with the learned potential PET-MAD, 64 runs (165 atoms): 2,067 to 12,737 s each on 4 vCPUs (AMD EPYC, Intel Xeon).", "r²SCAN relaxation in VASP, 128 runs (165 atoms): 1,001 to 4,158 s each on 16 vCPUs (AMD EPYC, Intel Xeon).", "HSE06 single point in VASP, 4 runs (165 atoms): 1,374 to 1,859 s each on 16 vCPUs (AMD EPYC, Intel Xeon)."]}